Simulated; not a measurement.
{"formula": "Na3Ce2ScS6", "space_group": "C2/m", "property": "refractive index and optical absorption", "method": {"name": "r²SCAN by independent particles, moved to HSE06's gap, without excitons, local fields, phonons or spin–orbit coupling", "program": "dft", "known_error": "We have no test on magnets, and in our tests on 54 other crystals with direct gaps over 1.2 eV, it missed the refractive index measured below the gap by 3% on average."}, "notes": ["Spin–orbit coupling, which is left out, splits a partly filled f shell, and may change the gap and this spectrum markedly.", "The onsets share the error of HSE06's gap. We have no test on such magnets, and in our tests on 44 magnetic insulators of 3d metals HSE06 missed the measured gap by 0.7 eV on average.", "Coordinates of k are in the reciprocal axes of the conventional cell.", "The remaining notes are on the crystal's structure and ground state.", "r²SCAN leaves the 4f electron of trivalent Ce at the Fermi level, which can make an insulator a metal. A partly filled 4f shell has several states in r²SCAN, and a calculation can end in one that is up to 0.1 eV per atom above the lowest.", "Beside the open 4f shell of trivalent Ce, Eu or Yb, the gap in r²SCAN usually opens at the 4f levels, and was 4 to 8 times too narrow in our tests on five oxides.", "r²SCAN can choose the wrong magnetic order, or give one to a crystal that really has none."], "caution": "Some of these results are doubtful; see the notes after them.", "structure": {"cell": {"a": 6.995, "b": 12.124, "c": 7.01, "beta": 109.51}, "sites": [["Na", "2a", 0, 0, 0], ["Na", "4g", 0, 0.3345, 0], ["Ce", "4h", 0, 0.1667, 0.5], ["Sc", "2d", 0, 0.5, 0.5], ["S", "4i", 0.2643, 0, 0.7256], ["S", "8j", 0.2324, 0.3441, 0.7294]], "relaxed_in": "r²SCAN", "starting_structure": "a calculated one from the Alexandria database"}, "values": {"refractive_index_at_long_wavelengths": 2.1, "electronic_permittivity": 4.39, "refractive_index_at_589_nm": 2.17, "refractive_index_at_589_nm_by_polarisation": {"perpendicular to the ab plane": 2.07, "along b": 2.21, "along a": 2.21}, "birefringence_at_long_wavelengths": 0.122, "birefringence_at_589_nm": 0.146, "abbe_number": 18, "onset_of_direct_absorption_at_1_per_μm_eV": 2.83, "onset_above_band_gap_eV": 0.08, "onset_of_direct_absorption_at_10_per_μm_eV": 5.35, "direct_absorption_at_589_nm_per_μm": 0, "efficiency_of_an_ideal_solar_cell_0.5_μm_thick_by_direct_absorption_percent": 5.9}, "ground_state": {"method": "r²SCAN", "program": "dft", "energy_above_hull_meV_per_atom": 23, "magnetic_order": "ferromagnetic", "kind_of_order_is_decided_in_this_method": false}, "notes_on_the_results": {"notes": ["Every transition is moved up by 2.16 eV, which makes the least direct gap 2.78 eV, as in HSE06. The band gap in HSE06 is 2.75 eV, and without phonons nothing is absorbed between the two.", "The transition across r²SCAN's least direct gap, at the zone-boundary point k = (0, 1, 0), is weak: its Kane energy 2|p|²/m is 0.03 eV, as a mean over polarisations. The first transition at that point whose mean Kane energy is 1 eV or more lies 2.53 eV higher.", "Some polarisation reaches 1 per μm at 2.81 eV, and at 2.93 eV all of them do, a spread of 0.12 eV. The first polarisation lies at 17° from a and the last perpendicular to the ab plane, 71° apart.", "Up to 10 eV, the mean ε₂, smoothed by 0.1 eV, has peaks of 0.55 at 3.1 eV, 7.8 at 5.7 eV and 6.8 at 9.0 eV.", "Sunlight (AM1.5G) offers 3.5 mA/cm² above the band gap of 2.75 eV, of which a film 500 nm thick on a mirror, with no reflection at its front, absorbs 2.6. With only the radiative loss of a perfect absorber with that gap, a film's efficiency would be 5.9%. That is as uncertain as the absorption near the edge.", "The shift exceeds the gap that it corrects, so the strength of the absorption near the edge is uncertain. Where that absorption is strong, the index is uncertain too, even at long wavelengths. In a magnet one shift for all transitions is crude, and those within an ion's own shell, which colour many such crystals, are missing. r²SCAN misplaces the f levels of Ce, so the transitions from or to them are unreliable.", "The remaining notes are on the crystal's structure and ground state.", "The magnetic order is undecided, since the lowest states are too close to rank with confidence.", "The magnetic order is in doubt, since the runs that ranked the orders may have filled the orbitals differently."]}, "run_times": {"this_property": ["HSE06 single point with band energies (12 atoms, 3×3×3 k-mesh, bands at 5 k-points, spin-polarised): 2.2 min on 16 vCPUs (Intel Xeon).", "r²SCAN single point with independent-particle optics, 2 runs (12 atoms, 135 k-points, spin-polarised): 5.2 min (1 k-point for the optics, 47 empty bands) and 18 min (82 empty bands, k·p interpolation between the k-points) on 16 vCPUs (Intel Xeon).", "Together these used 6.7 vCPU-hours."]}}